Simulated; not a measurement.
{"formula": "BaSiO3", "space_group": "C2/c", "property": "electric field gradients and quadrupole couplings", "method": {"name": "r²SCAN", "program": "dft", "known_error": "In our tests on 74 crystals, 83 quadrupole couplings of various elements lay typically 10% from the measured ones, and within 25% four times in five, though small ones can be far off."}, "notes": ["The gradients are for atoms at rest. Vzz is the tensor's principal value of largest size. A coupling is the size of eQVzz/h, for the isotope's tabulated quadrupole moment Q (Stone, IAEA, INDC(NDS)-0833, 2021). A site's number counts its element's sites in the structure's order.", "The remaining notes are on the crystal's structure and ground state.", "The gap in r²SCAN is typically 20 to 30% too narrow, by our tests."], "values": {"sites": {"Ba1": {"Vzz_1e21_V_per_m2": -4.72, "asymmetry": 0.43, "isotope": "137Ba", "quadrupole_coupling_size_MHz": 27.0, "highest_NQR_line_MHz": 13.9}, "Ba2": {"Vzz_1e21_V_per_m2": -1.57, "asymmetry": 0.44, "isotope": "137Ba", "quadrupole_coupling_size_MHz": 8.96, "highest_NQR_line_MHz": 4.62}, "Si1": {"Vzz_1e21_V_per_m2": -5.28, "asymmetry": 0.65}, "Si2": {"Vzz_1e21_V_per_m2": -5.53, "asymmetry": 0.63}, "O1": {"Vzz_1e21_V_per_m2": 7.49, "asymmetry": 0.29, "Vzz_axis": "along a", "isotope": "17O", "quadrupole_coupling_size_MHz": 4.63, "highest_NQR_line_MHz": 1.37}, "O2": {"Vzz_1e21_V_per_m2": 3.88, "asymmetry": 0.14, "Vzz_axis": "towards a neighbouring Si", "isotope": "17O", "quadrupole_coupling_size_MHz": 2.4, "highest_NQR_line_MHz": 0.717}, "O3": {"Vzz_1e21_V_per_m2": 7.44, "asymmetry": 0.28, "Vzz_axis": "at 22° to its shortest bond (to Si)", "isotope": "17O", "quadrupole_coupling_size_MHz": 4.61, "highest_NQR_line_MHz": 1.36}, "O4": {"Vzz_1e21_V_per_m2": 3.93, "asymmetry": 0.14, "Vzz_axis": "towards a neighbouring Si", "isotope": "17O", "quadrupole_coupling_size_MHz": 2.43, "highest_NQR_line_MHz": 0.727}, "O5": {"Vzz_1e21_V_per_m2": 3.98, "asymmetry": 0.15, "Vzz_axis": "towards a neighbouring Si", "isotope": "17O", "quadrupole_coupling_size_MHz": 2.46, "highest_NQR_line_MHz": 0.736}}}, "structure": {"cell": {"a": 12.977, "b": 7.513, "c": 11.343, "beta": 111.82}, "sites": [["Ba", "4c", 0.25, 0.25, 0], ["Ba", "8f", 0.0879, 0.2376, 0.4991], ["Si", "4e", 0, 0.8208, 0.25], ["Si", "8f", 0.1188, 0.463, 0.2466], ["O", "4e", 0, 0.3796, 0.25], ["O", "8f", 0.0448, 0.0763, 0.8826], ["O", "8f", 0.101, 0.316, 0.748], ["O", "8f", 0.125, 0.4121, 0.1128], ["O", "8f", 0.2145, 0.4122, 0.379]], "relaxed_in": "r²SCAN", "starting_structure": "a calculated one from the Alexandria database"}, "ground_state": {"method": "r²SCAN", "program": "dft", "energy_above_hull_meV_per_atom": 0, "magnetic_order": "none"}, "notes_on_the_results": {"notes": ["By Löwdin's projections, O1's p orbital along the axis of Vzz holds 1.60 electrons, and the two across it 1.78 each on average; O3's p orbital along the axis of Vzz holds 1.60 electrons, and the two across it 1.78 each on average; O5's p orbital along the axis of Vzz holds 1.64 electrons, and the two across it 1.74 each on average. These counts move charge from anions to cations, so they compare only between sites with like neighbours, and to about 0.03 electron. In our tests an imbalance of under 0.2 electron followed the gradient poorly."]}, "run_times": {"this_property": ["r²SCAN single point with electric field gradients (30 atoms, 75 k-points): 11 s on 16 vCPUs (AMD EPYC).", "r²SCAN single point (30 atoms, 75 k-points): 16 s on 16 vCPUs (AMD EPYC).", "Together these used 7.2 vCPU-minutes."]}}